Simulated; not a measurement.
{"formula": "Ta5NbC6", "space_group": "C2/m", "property": "surface energy and work function", "of": {"face": "(1 3 1)", "termination": "Ta5NbC6, with Ta5NbC6 at 2.23 Å beneath it as cut"}, "method": {"name": "r²SCAN on a slab", "program": "dft", "known_error": "In our r²SCAN tests, work functions were 0.2 eV too low on average and up to 0.7 (37 faces of 16 crystals), and five elements' mean surface energies within 21% of measurement; compounds' are untested."}, "notes": ["The surface stress is rough: in our test on one face of a metal, it went from 0.8 to 1.9 N/m with the mesh and the thickness.", "The cut breaks 26.7 Ta–Ta (3.13 to 3.17 Å), 16.7 Ta–C (2.22 to 2.24 Å), 13.4 Ta–Nb (3.15 to 3.16 Å) and 3.3 Nb–C (2.25 Å) bonds per nm², for the two new faces together.", "The slab is bare and stoichiometric. A learned potential (PET-OMat) chose its cut and starting positions, from which r²SCAN relaxed it. A reconstruction may have been missed, and no other thickness was tried.", "The values leave out spin–orbit coupling."], "structure": {"cell": {"a": 5.469, "b": 9.472, "c": 5.471, "beta": 109.49}, "sites": [["Ta", "2a", 0, 0, 0], ["Ta", "4g", 0, 0.3347, 0], ["Ta", "4h", 0, 0.1659, 0.5], ["Nb", "2d", 0, 0.5, 0.5], ["C", "4i", 0.2479, 0, 0.7518], ["C", "8j", 0.2481, 0.1683, 0.2485]], "relaxed_in": "r²SCAN", "starting_structure": "a calculated one from the Alexandria database", "slab": {"atoms": 60, "thickness_A": 11.2, "surface_cell": {"a": 7.06, "b": 8.93, "gamma": 108.5}}}, "values": {"surface_energy_J_per_m2": 1.69, "work_function_eV": 3.57, "tensile_surface_stress_averaged_over_directions_N_per_m": 4.7, "outer_atoms_move_out_from_slab_middle_A": {"C": 0.06, "Ta": -0.13, "Nb": -0.13}}, "ground_state": {"method": "r²SCAN", "program": "dft", "energy_above_hull_meV_per_atom": 5, "magnetic_order": "none"}, "run_times": {"this_property": ["The learned potential PET-OMat, first guess at the structure, which DFT may not use (12 atoms): 8 s on 4 vCPUs (Intel Xeon).", "The learned potential PET-OMat, screening and relaxations of candidate slabs, 3 runs (at most 112 atoms): from 25 s (1 face) to 3.7 min (17 faces) on 16 vCPUs (AMD EPYC), summing to 5.2 min.", "r²SCAN relaxation in a fixed cell, 2 runs (60 atoms, cell with vacuum): 55 s (30 k-points, 6 steps) and 77 s (24 k-points, 8 steps) on 16 vCPUs (AMD EPYC).", "r²SCAN single point, 3 runs: from 36 s (12 atoms, 1,620 k-points) to 2.0 min (12 atoms, 1,680 k-points) on 4 vCPUs, summing to 4.3 min.", "r²SCAN single point (60 atoms, 56 k-points, cell with vacuum): 54 s on 16 vCPUs (AMD EPYC).", "r²SCAN relaxation in a fixed cell (48 atoms, 28 k-points, cell with vacuum, 6 steps): 58 s on 16 vCPUs (Intel Xeon).", "r²SCAN single point, 2 runs: 34 s (48 atoms, 60 k-points, cell with vacuum) and 62 s (24 atoms, 780 k-points) on 16 vCPUs.", "Together these used 3.2 vCPU-hours.", "These runs were for 3 cuts of its faces together."]}}